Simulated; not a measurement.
{"formula": "Cs5CuP2", "space_group": "P6_3/mmc", "property": "electric field gradients and quadrupole couplings", "method": {"name": "r²SCAN+rVV10", "program": "dft", "known_error": "In our tests on 74 crystals, 83 quadrupole couplings of various elements lay typically 10% from the measured ones, and within 25% four times in five, though small ones can be far off."}, "notes": ["The gradients are for atoms at rest. Vzz is the tensor's principal value of largest size. A coupling is the size of eQVzz/h, for the isotope's tabulated quadrupole moment Q (Stone, IAEA, INDC(NDS)-0833, 2021). A site's number counts its element's sites in the structure's order."], "caution": "The crystal's structure or ground state is in some doubt; see the notes after the results.", "values": {"sites": {"Cs1": {"Vzz_1e21_V_per_m2": 6.41, "asymmetry": 0.0, "isotope": "133Cs", "quadrupole_coupling_size_MHz": 0.531, "highest_NQR_line_MHz": 0.114}, "Cs2": {"Vzz_1e21_V_per_m2": 18.1, "asymmetry": 0.0, "isotope": "133Cs", "quadrupole_coupling_size_MHz": 1.5, "highest_NQR_line_MHz": 0.322}, "Cs3": {"Vzz_1e21_V_per_m2": -4.61, "asymmetry": 0.0, "isotope": "133Cs", "quadrupole_coupling_size_MHz": 0.382, "highest_NQR_line_MHz": 0.082}, "Cu": {"Vzz_1e21_V_per_m2": -10.4, "asymmetry": 0.0, "Vzz_axis": "along c (towards a neighbouring P)", "isotope": "63Cu", "quadrupole_coupling_size_MHz": 55.4, "highest_NQR_line_MHz": 27.7}, "P": {"Vzz_1e21_V_per_m2": -0.28, "asymmetry": 0.0}}}, "structure": {"cell": {"a": 6.096, "c": 19.053}, "sites": [["Cs", "2c", "1/3", "2/3", 0.25], ["Cs", "4e", 0, 0, 0.1476], ["Cs", "4f", "1/3", "2/3", 0.0496], ["Cu", "2d", "1/3", "2/3", 0.75], ["P", "4f", "1/3", "2/3", 0.6336]], "relaxed_in": "r²SCAN+rVV10", "starting_structure": "a calculated one, made by putting other elements into a structure from the Materials Project or the Crystallography Open Database and relaxing it with the learned potential PET-OMat"}, "ground_state": {"method": "r²SCAN+rVV10", "program": "dft", "energy_above_hull_meV_per_atom": 0, "magnetic_order": "none"}, "notes_on_the_results": {"notes": ["By Löwdin's projections, Cu's d orbitals hold 9.72 electrons, and dxy + dx²−y² − (dxz + dyz)/2 − dz² is +0.14, with z along the axis of Vzz. These counts move charge from anions to cations, so they compare only between sites with like neighbours, and to about 0.03 electron. A positive imbalance makes Vzz more positive, but uneven p orbitals, which aren't counted, often outweigh it.", "The remaining notes are on the crystal's structure and ground state.", "In r²SCAN+rVV10, a gap as narrow as this crystal's is often half the real one, or less."]}, "run_times": {"this_property": ["r²SCAN+rVV10 single point with electric field gradients (16 atoms, 72 k-points): 45 s on 4 vCPUs (Intel Xeon).", "r²SCAN+rVV10 single point (16 atoms, 72 k-points): 60 s on 4 vCPUs (Intel Xeon).", "Together these used 7.0 vCPU-minutes."]}}